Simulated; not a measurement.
{"formula": "Sc5Si3", "space_group": "P6_3/mcm", "property": "relaxed structure and ground state", "method": {"name": "vdW-DF3-opt2", "program": "VASP 6.6.1", "in_general": "The crystal is relaxed with density functional theory in VASP, a plane-wave PAW code, using vdW-DF3-opt2, a nonlocal van der Waals functional, with spin. DFT starts from a learned potential's guess (PET-MAD or PET-OMat) where that lies near the starting structure, and from the starting structure too where the guess goes far. A few collinear magnetic orders are tried wherever a moment survives, and the relaxation keeps the starting symmetry unless such an order lowers it. All this is at 0 K, for perfectly ordered crystals, without zero-point energy, spin–orbit coupling or a Hubbard U. VASP gives the energies, forces and stresses, and our own optimiser moves the atoms and the cell, with the stress corrected for the finite cutoff."}, "structure": {"cell": {"a": 7.85, "c": 5.776}, "sites": [["Sc", "4d", "1/3", "2/3", 0], ["Sc", "6g", 0.2411, 0, 0.25], ["Si", "6g", 0.605, 0, 0.25]], "relaxed_in": "vdW-DF3-opt2", "starting_structure": "a calculated one from the Materials Project", "before_relaxation": {"space_group": "P6_3/mcm", "cell": {"a": 7.895, "c": 5.845}, "sites": [["Sc", "4d", "1/3", "2/3", 0], ["Sc", "6g", 0.2415, 0, 0.25], ["Si", "6g", 0.6053, 0, 0.25]]}}, "values": {"volume_Å3_per_atom": 19.26, "density_g_per_cm3": 3.33, "formation_energy_eV_per_atom": -0.797, "band_gap_eV": 0.0, "magnetic_order": "none"}, "notes_on_the_results": {"notes": ["Relaxed Sc₅Si₃: space group P6_3/mcm, 16 atoms in the primitive cell, 19.26 Å³ per atom, 3.33 g/cm³", "Neighbours: Sc1 has 6 Si at 2.81 Å and 8 Sc (2 at 2.89 and 6 at 3.37 Å). Sc2 has 5 Si (2 at 2.71, 1 at 2.86 and 2 at 3.13 Å) and 10 Sc (2 at 3.28, 4 at 3.37 and 4 at 3.45 Å). Si has 9 Sc at 2.71 to 3.13 Å. The shortest Si–Si distance is 3.32 Å.", "Formation energy: −0.797 eV per atom, from hcp Sc (space group P6_3/mmc) and Si (space group Fd-3m).", "Magnetism: no moments. No lower state came from starting with parallel spins.", "Band gap (vdW-DF3-opt2): none, so it is a metal. The density of states at the Fermi level, averaged over about 0.1 eV, is 0.63 per eV per atom."]}, "run_times": {"this_calculation": ["VASP, vdW-DF3-opt2 single point, 4 runs (16 atoms): from 73 s (96 k-points, light settings) to 2.6 min (96 k-points, spin-polarised, light settings) on 32 vCPUs, summing to 7.2 min.", "The learned potential PET-OMat, finite-difference Hessian to precondition DFT's relaxation (16 atoms): 7 s on 4 vCPUs (AMD EPYC).", "VASP, vdW-DF3-opt2 relaxation (16 atoms, 80 k-points, 4 steps): 5.0 min on 32 vCPUs (AMD EPYC).", "VASP, vdW-DF3-opt2 single point with band energies (16 atoms, 175 k-points, bands at 64 k-points): 3.9 min on 32 vCPUs (Intel Xeon).", "Together these used 8.6 vCPU-hours."]}}